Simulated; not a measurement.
{"formula": "ScCrRh6", "space_group": "P4/mmm", "property": "magnetocrystalline anisotropy and orbital moments", "method": {"name": "r²SCAN with spin–orbit coupling, in the projected form, by second variation, summed by tetrahedra", "program": "dft", "known_error": "On 20 ferromagnetic metals in our tests, given their measured structures and orders, it had the measured easy direction for 16 and the anisotropy constant within a factor of two for 10, but another order can reverse its sign. r²SCAN has no unique form for spins that can tilt. On 60 random magnets with small cells, in the DFT code but with smearing, older PAW data and coarser k-meshes, the spin–orbit part in its multicollinear form, which we trust less, differed from the projected form's by a median of 21%, and had the other sign for 6. In the projected form, second variation came within 10% of self-consistent runs for 56 of the 58 of those that had both."}, "notes": ["In the calculated order, spins are opposed in all of the Cr–Cr pairs at 3.83 Å and in none at 5.44 Å. The real crystal's pattern can be another.", "The anisotropy is for 0 K, and includes the dipolar energy. We haven't tested the orbital moments against measurements.", "The remaining notes are on the crystal's structure and ground state.", "r²SCAN puts the magnetic metals Cr, Fe and Co too low in energy beside many of their compounds, so one that has been made can seem unstable, most of all where that element is among its competing phases.", "r²SCAN can give a metal moments that are too large, or that the real one lacks, and can choose the wrong order."], "values": {"anisotropy_constant_MJ_per_m3": 0.38, "anisotropy_energy_meV_per_magnetic_atom": 0.27, "easy_axis": "c", "direction_is_clear_of_the_k_point_error": true, "orbital_moments_μB": {"spins along c": {"Sc": -0.001, "Cr": 0.009}, "spins along a": {"Sc": -0.003, "Cr": 0.011}}}, "structure": {"cell": {"a": 5.444, "c": 3.827}, "sites": [["Sc", "1a", 0, 0, 0], ["Cr", "1c", 0.5, 0.5, 0], ["Rh", "2f", 0, 0.5, 0], ["Rh", "4k", 0.259, 0.259, 0.5]], "relaxed_in": "r²SCAN", "starting_structure": "a calculated one from the Alexandria database"}, "ground_state": {"method": "r²SCAN", "program": "dft", "energy_above_hull_meV_per_atom": 17, "magnetic_order": "antiferromagnetic"}, "notes_on_the_results": {"notes": ["Spin–orbit coupling is added to the collinear state by second variation. In r²SCAN the spin moments within atomic spheres are Sc ±0.08, Cr ±2.64 μB.", "The easy axis is c. Spins at right angles to it, along a, cost 0.271 meV per magnetic atom more, so K = 0.383 MJ/m³, to within about 0.036 from the k-points and how they are summed.", "In meV per magnetic atom, the energy along a less that along c is made of +0.285 from spin–orbit coupling in second variation with smearing, +0.008 from removing the smearing and −0.022 from the dipolar fields between the atoms (without a sample's shape). Half the change in each element's spin–orbit energy is Sc −0.002, Cr −0.067, Rh +0.355. That splits what two elements cause together equally between them, and would add up to the first part if second order were exact.", "Orbital moments are means over a site's atoms, projected on orthogonalised (Löwdin) atomic orbitals, in second variation, and positive where parallel to the atom's spin.", "The dipolar part is summed over the spin density of the run without spin–orbit coupling. It leaves out each atom's field on itself, taking an atom to be all the points that lie nearest to it.", "In its projected form, r²SCAN sees the spin density only along the direction that is being tested, so a tilt of the spins away from that direction has no exchange field.", "The finest k-mesh has 6,615 points. The directions' energies are summed on it by tetrahedra, which have no smearing but converge more slowly with the k-mesh. The density, the spin and orbital moments and the elements' shares have a Gaussian smearing of 0.1 eV. The PAW data and the cutoff, of 528 eV, are the defaults of the DFT code."]}, "run_times": {"this_property": ["r²SCAN single point (16 atoms, 245 k-points, spin-polarised): 14 s on 8 vCPUs (Intel Xeon).", "NumPy and SciPy, dipolar sum over the spin density: 4 s on 8 vCPUs (Intel Xeon).", "r²SCAN single point with force-theorem magnetic anisotropy, continued from the converged state, 2 runs (16 atoms, 245 k-points, spin-polarised): 3.1 min (1,960-point k-mesh for the non-self-consistent bands) and 8.0 min (6,615-point k-mesh for the non-self-consistent bands) on 8 vCPUs (Intel Xeon).", "Together these used 91 vCPU-minutes."]}}